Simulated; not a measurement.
{"material": "amorphous Y₆₂Zr₂₃La₁₅ oxide", "family": "amorphous high-κ oxides", "design": {"base": "Y", "second": "La", "second_percent": 15, "third": "Zr", "third_percent": 23, "fourth": null, "fourth_percent": 0, "nitrogen": 0}, "nominal_atomic_percent": {"La": 5.74, "O": 61.76, "Y": 23.71, "Zr": 8.8}, "method": "One cell of this glass, which learned potentials quenched from the melt and DFT then relaxed. One cell's values scatter about the glass's. Springs kept the hot anions from pairing. So fast a quench leaves more disorder than a real glass has, and the composition may really crystallise or unmix. VASP then calculated the cells in r²SCAN+rVV10 at one k-point, without spin. A cell counts as relaxed if no force is over 0.15 eV/Å. A learned potential proposes how the ions follow a strain or a field, and directions in which it slides are pinned. That can leave one cell's modulus a fifth too high. The moduli are Voigt's averages, an upper bound. Neighbours are counted within 1.32 times the cation's usual distance to its three nearest anions, and their means are over the cations. The mean bond length averages each kind of bond's median. The formation energy is from the elements' crystals and molecules, whose runs had their own cutoff and k-meshes, with no correction. The electrons' responses are plain r²SCAN's. The spectrum is of independent electrons on a finer mesh, with the empty bands raised by HSE06's shift. Tauc's line is fitted where α is 30,000 to 200,000 per cm, and no gap is given where it ends well below the cells' lowest transitions. The index is at 633 nm, from ε∞ in a finite field, with that spectrum's dispersion.", "check_against_measurements": {"summary": "Against measurements on dense films and bulk glasses of oxides and oxynitrides, this method's mean error, and its root-mean-square error in a change, were: density 1% low and 5% (45 cases); Young's modulus 18% low and 21% (29 cases); index 1% high and 3% (34 cases); dielectric constant κ 3% low and 37% (76 cases); Tauc gap 13% low and 23% (31 cases, and 1 with no value). Over amorphous materials of all sorts, they were 1% high and 2% for 50 bond lengths, and 1% high and 13% for 53 coordination numbers. No formation energy or thermal conductivity was compared.", "properties": {"density": {"bar": "met", "least_change_taken_as_resolved": "12%"}, "Young's modulus": {"bar": "missed, with an error in a change of 21% (23% among films), against a bar of 11% and 64% for predicting no change", "least_change_taken_as_resolved": "26%"}, "refractive index": {"bar": "missed, with an error in a change of 4.1% among films, against a bar of 3.5% and 19% for predicting no change", "least_change_taken_as_resolved": "7%"}, "dielectric constant κ": {"bar": "missed, with an error in a change of 37% (45% among films), against a bar of 15% and 90% for predicting no change", "least_change_taken_as_resolved": "57%"}, "Tauc gap": {"bar": "missed, with an error in a change of 23%, against a bar of 9% and 39% for predicting no change", "least_change_taken_as_resolved": "26%"}, "mean bond length": {"bar": "missed, with an error in a change of 2.7% among films, against a bar of 2% and 22% for predicting no change", "least_change_taken_as_resolved": "4%"}, "mean coordination number": {"bar": "missed, with an error in a change of 13% (15% among films), against a bar of 10% and 69% for predicting no change", "least_change_taken_as_resolved": "17%"}}}, "atoms_in_the_cell": {"La": 6, "O": 63, "Y": 24, "Zr": 9}, "density_g_per_cm3": 5.388, "youngs_modulus_gpa": 108.841, "mean_coordination": 6.385, "mean_bond_length_angstrom": 2.288, "formation_energy_ev_per_atom": -3.776, "static_dielectric_constant": 20.727, "refractive_index": 2.044, "tauc_gap_ev": 5.128, "bulk_modulus_gpa": 108.623, "shear_modulus_gpa": 40.826, "electronic_dielectric_constant": 4.052, "hse06_gap_between_levels_at_gamma_ev": 4.646, "failures": [], "structure_from_the_learned_potential": {"cubic_cell_side_angstrom": 11.385, "positions_angstrom": {"La": [[3.725, 10.817, 1.566], [5.985, 4.937, 10.296], [1.606, 10.087, 10.038], [2.8, 6.909, 7.971], [9.094, 11.065, 4.902], [4.013, 4.196, 2.21]], "O": [[0.103, 5.01, 1.514], [10.977, 4.724, 5.525], [7.918, 9.852, 10.378], [10.365, 3.253, 11.068], [2.686, 4.597, 7.632], [8.746, 1.541, 3.301], [2.345, 11.071, 8.126], [5.662, 11.155, 0.079], [9.41, 7.986, 8.921], [4.381, 8.667, 7.969], [5.645, 2.861, 0.78], [3.783, 9.379, 10.961], [8.366, 3.989, 1.718], [3.313, 2.658, 3.994], [10.278, 2.469, 8.25], [5.322, 8.701, 5.228], [2.461, 3.296, 0.815], [7.175, 2.745, 9.37], [8.362, 0.466, 8.357], [1.42, 10.869, 5.634], [1.413, 9.433, 1.049], [10.499, 6.777, 11.149], [3.86, 5.901, 10.229], [9.708, 9.425, 1.113], [5.039, 3.115, 6.251], [0.167, 3.012, 3.388], [7.787, 9.665, 3.109], [0.969, 5.266, 9.437], [0.344, 7.392, 7.189], [10.812, 10.955, 9.296], [4.588, 5.999, 6.292], [1.491, 0.608, 2.282], [2.722, 5.264, 4.293], [2.504, 8.186, 5.554], [6.253, 3.392, 3.486], [4.464, 2.918, 9.706], [7.504, 5.864, 7.127], [8.309, 5.358, 10.327], [7.883, 1.312, 0.292], [7.919, 2.999, 6.317], [6.796, 0.034, 5.241], [9.54, 8.172, 5.137], [4.92, 8.886, 2.349], [10.81, 10.108, 3.605], [10.827, 0.701, 0.533], [8.438, 6.743, 1.631], [10.18, 5.326, 8.044], [2.96, 6.574, 1.849], [1.592, 2.32, 9.077], [10.7, 1.377, 5.499], [6.223, 7.584, 10.407], [5.754, 5.618, 1.144], [4.523, 0.617, 6.443], [7.161, 9.421, 7.725], [10.289, 10.212, 6.785], [1.343, 7.906, 9.871], [5.73, 6.007, 3.847], [4.043, 10.95, 3.966], [0.183, 7.327, 3.122], [6.124, 0.514, 2.59], [1.934, 2.487, 6.328], [8.419, 5.255, 4.366], [5.346, 0.502, 8.923]], "Y": [[8.401, 7.71, 10.855], [1.397, 1.365, 4.406], [7.694, 10.647, 1.013], [0.49, 2.559, 1.28], [0.984, 7.169, 1.002], [9.549, 6.322, 6.171], [0.503, 3.853, 7.719], [5.654, 9.737, 9.617], [4.485, 7.468, 0.47], [0.374, 8.887, 5.444], [6.489, 4.667, 5.576], [3.448, 10.131, 6.256], [9.504, 8.177, 2.97], [0.639, 5.209, 3.666], [9.649, 1.35, 10.109], [9.618, 3.08, 4.675], [5.071, 1.507, 4.511], [6.099, 7.699, 6.985], [2.587, 4.01, 10.155], [0.242, 0.567, 7.399], [6.682, 1.172, 7.252], [3.89, 7.211, 4.158], [3.45, 1.631, 8.09], [8.589, 3.937, 8.265]], "Zr": [[9.714, 4.926, 0.42], [5.941, 1.626, 10.555], [5.945, 9.997, 3.861], [11.114, 6.843, 9.094], [9.015, 9.947, 8.407], [7.223, 5.479, 2.615], [3.302, 4.041, 5.826], [11.356, 10.608, 1.743], [7.272, 2.227, 2.106]]}}, "structure_relaxed_by_dft": {"cubic_cell_side_angstrom": 11.391, "positions_angstrom": {"La": [[3.722, 10.811, 1.584], [5.992, 4.941, 10.329], [1.596, 10.106, 10.048], [2.801, 6.9, 7.977], [9.094, 11.076, 4.903], [4.01, 4.203, 2.223]], "O": [[0.086, 5.019, 1.508], [10.997, 4.723, 5.527], [7.934, 9.879, 10.386], [10.364, 3.259, 11.065], [2.706, 4.562, 7.666], [8.747, 1.535, 3.291], [2.346, 11.066, 8.13], [5.668, 11.17, 0.083], [9.405, 7.991, 8.919], [4.385, 8.654, 7.987], [5.651, 2.872, 0.782], [3.778, 9.396, 10.975], [8.375, 3.988, 1.717], [3.326, 2.667, 4.015], [10.285, 2.468, 8.24], [5.324, 8.703, 5.241], [2.453, 3.322, 0.83], [7.17, 2.763, 9.364], [8.361, 0.474, 8.363], [1.43, 10.88, 5.632], [1.409, 9.412, 1.06], [10.511, 6.789, 11.144], [3.86, 5.917, 10.238], [9.714, 9.419, 1.108], [5.058, 3.112, 6.255], [0.18, 3.015, 3.382], [7.792, 9.665, 3.106], [0.977, 5.282, 9.435], [0.332, 7.397, 7.174], [10.815, 10.963, 9.291], [4.589, 5.98, 6.294], [1.508, 0.599, 2.263], [2.715, 5.265, 4.32], [2.506, 8.196, 5.555], [6.258, 3.397, 3.485], [4.458, 2.912, 9.725], [7.51, 5.871, 7.121], [8.314, 5.367, 10.317], [7.881, 1.317, 0.278], [7.937, 3.005, 6.308], [6.792, 0.019, 5.249], [9.54, 8.187, 5.137], [4.908, 8.882, 2.359], [10.813, 10.117, 3.603], [10.83, 0.693, 0.526], [8.453, 6.74, 1.626], [10.191, 5.328, 8.045], [2.959, 6.555, 1.869], [1.587, 2.315, 9.115], [10.709, 1.382, 5.487], [6.233, 7.62, 10.463], [5.752, 5.629, 1.16], [4.515, 0.626, 6.446], [7.161, 9.428, 7.737], [10.291, 10.222, 6.785], [1.343, 7.92, 9.856], [5.743, 6.015, 3.858], [4.05, 10.952, 3.982], [0.182, 7.326, 3.117], [6.13, 0.505, 2.596], [1.927, 2.479, 6.343], [8.437, 5.271, 4.363], [5.346, 0.504, 8.929]], "Y": [[8.423, 7.741, 10.875], [1.412, 1.364, 4.401], [7.704, 10.666, 1.024], [0.481, 2.564, 1.269], [0.986, 7.156, 0.991], [9.562, 6.335, 6.172], [0.503, 3.853, 7.725], [5.658, 9.744, 9.633], [4.476, 7.475, 0.474], [0.376, 8.897, 5.441], [6.497, 4.67, 5.573], [3.457, 10.134, 6.263], [9.511, 8.178, 2.973], [0.645, 5.214, 3.663], [9.657, 1.351, 10.112], [9.635, 3.084, 4.665], [5.086, 1.505, 4.51], [6.105, 7.705, 6.994], [2.584, 4.019, 10.165], [0.24, 0.568, 7.383], [6.682, 1.176, 7.256], [3.892, 7.207, 4.167], [3.443, 1.633, 8.102], [8.594, 3.941, 8.262]], "Zr": [[9.709, 4.936, 0.413], [5.947, 1.633, 10.556], [5.947, 9.995, 3.861], [11.115, 6.854, 9.087], [9.023, 9.958, 8.417], [7.233, 5.481, 2.62], [3.314, 4.035, 5.841], [11.366, 10.607, 1.741], [7.276, 2.235, 2.096]]}}, "run_times": ["melt and quench on the learned potential PET-MAD-S 1.6 (with VASP's single points, to correct its pressure), 6 runs (102 atoms): 6,349 to 12,655 s each on 4 vCPUs (AMD EPYC).", "r²SCAN+rVV10 relaxation in VASP, 6 runs (102 atoms): 494 to 1,009 s each on 16 vCPUs (AMD EPYC, Intel Xeon).", "r²SCAN response to a field in VASP, 4 runs (102 atoms): 2,743 to 8,604 s each on 16 vCPUs (AMD EPYC).", "r²SCAN+rVV10 force constants in VASP, 4 runs (102 atoms): 638 to 1,366 s each on 16 vCPUs (AMD EPYC).", "r²SCAN+rVV10 elastic constants in VASP, 6 runs (102 atoms): 1,047 to 1,679 s each on 16 vCPUs (AMD EPYC, Intel Xeon).", "HSE06 levels in VASP, 4 runs (102 atoms): 499 to 644 s each on 16 vCPUs (AMD EPYC, Intel Xeon).", "r²SCAN optical spectrum in VASP, 4 runs (102 atoms): 863 to 1,651 s each on 16 vCPUs (AMD EPYC)."]}